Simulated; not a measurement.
{"material": "amorphous Si₇₅Zr₂₅ oxynitride with 40% N", "nominal_atomic_percent": {"N": 25.0, "O": 37.5, "Si": 28.13, "Zr": 9.38}, "how_its_cells_were_made": "The learned potential PET-MAD-S 1.6 cooled 6 melts of about 96 atoms (starting temperature 4000 to 4300 K) at 88 to 96 K/ps, with its pressure corrected to DFT's, to 45% of their starting temperature, and then to 300 K in a few ps. VASP, in r²SCAN+rVV10 without spin, then relaxed each glass's atoms and volume at 0 K. Springs kept the hot anions from pairing. So fast a quench leaves more disorder than a real glass has, and the composition may really crystallise or unmix.", "cell": "Number 1 of 6. One cell's values scatter about the glass's.", "atoms_in_the_cell": {"N": 24, "O": 36, "Si": 27, "Zr": 9}, "structure": {"method": "A learned potential's quench, last relaxed in r²SCAN+rVV10 by our DFT code.", "cubic_cell_side_angstrom": 10.692, "positions_angstrom": {"N": [[0.27, 6.88, 10.22], [10.38, 1.74, 10.56], [7.09, 4.73, 8.19], [0.82, 2.36, 2.89], [9.1, 4.08, 6.57], [8.9, 1.22, 8.52], [7.14, 0.18, 3.72], [3.93, 4.06, 9.23], [6.78, 10.6, 8.38], [4.05, 9.62, 7.89], [4.91, 0.99, 2.32], [6.11, 8.06, 6.48], [1.58, 7.96, 7.82], [1.92, 2.31, 5.65], [8.7, 9.92, 6.2], [3.23, 8.38, 5.62], [10.05, 6.05, 7.7], [2.91, 3.93, 3.75], [4.77, 10.46, 10.47], [7.32, 0.6, 0.86], [5.71, 2.39, 10.49], [5.05, 10.09, 5.03], [8.99, 8.5, 3.99], [9.34, 10.0, 1.73]], "O": [[2.49, 0.46, 1.07], [7.51, 3.44, 4.4], [2.15, 9.68, 9.77], [3.88, 3.87, 6.51], [5.47, 4.26, 3.04], [3.66, 3.6, 1.27], [1.48, 10.66, 7.36], [10.63, 10.67, 4.21], [1.7, 5.33, 8.37], [0.53, 8.57, 5.49], [3.26, 8.48, 1.09], [0.18, 4.54, 4.39], [8.44, 4.16, 1.16], [1.6, 6.14, 5.8], [5.98, 5.38, 5.32], [2.67, 10.32, 3.66], [7.44, 5.9, 3.15], [0.96, 4.76, 1.87], [5.48, 2.31, 7.74], [7.54, 1.74, 6.44], [3.02, 1.81, 8.11], [8.21, 6.36, 9.96], [9.32, 3.76, 9.19], [9.21, 8.85, 9.7], [9.74, 2.13, 5.13], [3.63, 6.16, 2.24], [8.96, 7.41, 1.34], [5.64, 5.01, 0.39], [9.11, 1.72, 2.66], [0.56, 2.52, 7.86], [4.14, 6.43, 8.0], [5.88, 7.48, 1.18], [4.56, 8.33, 3.25], [2.93, 6.29, 10.41], [0.55, 7.97, 2.29], [4.52, 1.96, 4.63]], "Si": [[2.29, 9.47, 8.19], [1.22, 3.98, 3.34], [3.7, 9.27, 4.25], [5.68, 0.97, 0.77], [1.73, 7.69, 6.11], [8.8, 4.93, 8.02], [4.46, 7.59, 1.83], [10.34, 1.5, 3.79], [8.13, 0.35, 2.34], [1.73, 1.56, 7.14], [3.37, 3.02, 5.2], [0.67, 6.67, 8.56], [4.75, 3.74, 0.0], [8.41, 2.9, 5.63], [5.27, 10.28, 8.86], [9.68, 8.5, 2.41], [6.69, 4.79, 4.01], [3.19, 9.95, 0.28], [4.68, 8.97, 6.42], [5.53, 0.74, 3.93], [9.95, 9.44, 5.08], [4.07, 3.02, 7.92], [3.21, 5.59, 9.0], [9.34, 7.41, 10.39], [3.99, 4.56, 2.57], [10.08, 2.31, 9.0], [8.04, 0.37, 7.29]], "Zr": [[7.22, 9.07, 4.93], [1.53, 6.68, 1.12], [2.85, 1.35, 2.73], [8.94, 10.67, 10.39], [5.87, 6.08, 7.12], [7.05, 2.7, 8.81], [0.45, 4.55, 6.38], [10.04, 3.13, 1.28], [7.29, 5.87, 1.09]]}}, "density": {"method": "The volume that VASP's r²SCAN+rVV10 gave after the learned potential's quench.", "known_error": "It was 4% from the measured density (root mean square) in 45 oxide glasses and dense films.", "g_per_cm3": 3.38}, "thermal_conductivity": {"method": "Calculated by the harmonic theory of Allen and Feldman, in r²SCAN+rVV10 without spin, by our plane-wave PAW DFT code. That relaxed the cell's atoms again at its volume, to 0.003 eV/Å, and found its force constants by perturbation theory, at 500 eV and Γ. They were interpolated to 4×4×4 wavevectors, with the long-ranged forces of the Born charges. A mode's diffusivity sums its couplings to the others by the heat flux, and we gave that sum's delta function a Gaussian's standard deviation of 1.6 meV, which is four spacings of the lower half of the modes. The modes have Bose–Einstein statistics, and the structure is frozen at every temperature. Anharmonicity, the long free paths of sound waves, any electrons' heat and a film's interfaces are left out.", "known_error": "It usually reads low, and it failed its check on films. For about 55 bulk oxide glasses at room temperature, it gave a median 0.8 of the measured value, and 0.65 to 1.1 for eight in ten. About a quarter of those were measured as diffusivities, which we multiplied by our own heat capacities. For 19 oxide and nitride films the median was 0.8 too, but that range was 0.5 to 1.6, and it predicted the changes between one laboratory's films no better than assuming none. In–Zn and In–Ga–Zn oxides read 0.45 to 0.75, and no oxide of Hf or Zr could be checked. Other temperatures are nearly unchecked, and the cold values can be much lower still, as Si₃N₄'s was at 100 K.", "cautions": ["Some of these results are doubtful; see the notes after them."], "at_300_k_w_per_m_k": 0.934, "along_x_y_and_z_at_300_k_w_per_m_k": [0.886, 0.841, 1.07], "by_temperature_w_per_m_k": {"100 K": 0.446, "150 K": 0.629, "200 K": 0.761, "250 K": 0.859, "300 K": 0.934, "400 K": 1.04, "500 K": 1.1, "600 K": 1.14}, "notes_on_the_results": {"cautions": ["In this cell, some interpolated modes away from Γ are imaginary, and are left out.", "In this cell, halving or doubling the Gaussian changes the value at 100 K by 14%."]}}, "dielectric_response": {"method": "Perturbation theory in r²SCAN+rVV10 by our DFT code, on a shifted 2×2×2 mesh, with the ions' part from the harmonic modes at Γ. One soft mode can dominate that part in a cell.", "known_error": "These weren't themselves checked against measurements. In 356 oxide cells both constants were a median 2% above those of a method in VASP, whose static constant erred by about 25% against measured oxides. That one was 1.6 to 1.8 times too high for five of nine films with much La or Zr, and only 0.4 to 0.6 of the four highest measured constants, those of Nb₂O₅, SrTa₂O₆, LaLuO₃ and a bismuth borate.", "electronic_dielectric_constant": 3.62, "static_dielectric_constant": 10.5, "mean_born_charges_e": {"N": -2.44, "O": -2.03, "Si": 3.37, "Zr": 4.55}}, "run_times": ["r²SCAN+rVV10 relaxation, perturbation theory with a field and Allen–Feldman sums in our DFT code (96 atoms): 525 s on 16 vCPUs (AMD EPYC)."]}